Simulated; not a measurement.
{"material": "Ni on 3C-SiC(110)", "family": "contacts to silicon carbide", "design": {"semiconductor": "3C-SiC", "face": "(110)", "contact": "Ni"}, "name": "Ni on 3C-SiC(110)", "semiconductor": "3C-SiC", "semiconductor_face": "(110)", "contact": "Ni", "contact_structure": "fcc", "contact_space_group": "Fm-3m", "spin": "parallel moments", "terminating_element": null, "segregated_element": null, "method": "Periodic cells of alternating semiconductor and contact, each with two interfaces and its own orientation of the contact, which takes the strain. The learned potential PET-MAD chose each cell's endings and arrangement. Our DFT code then relaxed all but the semiconductor's middle in r²SCAN (PAW, 480 eV). A barrier joins r²SCAN's Fermi level to the bulk's HSE06 band edges through the electrostatic potential in that middle, with spin–orbit coupling in the valence edge. It and the interface energy are means of the cell's two interfaces. The interface energy is against the bulk semiconductor and the strained contact, whose strain energy is the learned potential's, at the chemical potentials given, which are in the middle of any range that is left free, and against the pure element for any added atoms. That with no reservoir has each cell at the potentials that favour it least, of those that the two crystals allow. A relaxation has settled once its forces are under 0.12 eV/Å and the next step promises under 0.03 eV, or once they are under 0.35 eV/Å and two steps have gained under 0.03 eV.", "check_against_measurements": {"summary": "This method failed its comparison with measurements on such contacts. Against 8 published barriers of cleanly laid or reacted contacts on bare 6H-SiC, it was 0.39 eV off (root mean square), and 0.18 eV too high on average. Seven more, on oxygen-covered 3C-SiC, were 0.71 eV too low. Over all 15, the difference between two contacts was 0.51 eV off, which is worse than the 0.41 eV of predicting none, and had the right sign in only 12 of 23 pairs that differ by 0.2 eV or more. Most compounds, and interface energies, are unchecked. The calculated gaps are 0.11 to 0.14 eV under the measured ones in Hara's thesis (Kyoto University). So these values are this method's, and aren't known to be a real contact's.", "properties": {}}, "notes": ["every interface is clean and at 0 K; the search lets the outer 3 to 4 Å of each crystal mix, which for a reactive metal can take up most or all of the contact, as that may be only 11 Å thick", "the search is short and can miss the lowest arrangement, and the barriers have no image lowering or band bending", "the k-mesh is shifted to leave out the zone's centre, so states at a band's very edge aren't sampled; a negative barrier means that the Fermi level lies in the band, and its size is rough", "VASP supplied the band edges' small steps from the k-mesh to the true extrema, and the spin–orbit shift", "the learned potential has no spin; in r²SCAN the moments were set parallel and no other order was tried, though the real crystal may be antiferromagnetic or nonmagnetic"], "caution": "Some of these results are doubtful; see the notes after them.", "electron_barrier_eV": 0.74, "hole_barrier_eV": 1.48, "hse06_band_gap_eV": 2.22, "interface_energy_J_per_m2": 1.66, "interface_energy_with_no_reservoir_J_per_m2": 2.01, "values_are": "means over the cells", "cells_without_a_result": 0, "barrier_standard_error_eV": 0.19, "barrier_standard_error_is": "from the 0.27 eV by which such a contact's cells usually scatter", "chemical_potentials_against_the_elements_eV": {"Si": -0.36, "C": -0.36, "Ni": 0.0}, "cells": [{"contact_face": "(110)", "contact_strains_percent": [2.2, 2.2], "area_angstrom2": 53.6, "formula": "C50Ni67Si58", "electron_barrier_eV": 0.81, "hole_barrier_eV": 1.41, "interface_energy_J_per_m2": 1.39, "rough_electron_barriers_at_the_semiconductors_upper_and_lower_faces_from_the_field_in_its_middle_eV": [0.88, 0.74], "k_mesh": [4, 4, 1], "largest_force_eV_per_angstrom": 0.063, "relaxation_settled": true, "thickest_mixed_layer_angstrom": 1.5, "contact_atoms": 67, "contact_atoms_over_3.6_angstrom_from_the_semiconductors": 35, "structure_from_the_learned_potential": {"lattice_angstrom": [[6.157, 4.354, 0.0], [-6.157, 4.354, 0.0], [-1.837, -0.413, 34.959]], "species": ["Ni", "Ni", "Ni", "Ni", "Ni", "Ni", "Ni", "Ni", "Ni", "Ni", "Ni", "Ni", "Si", "Ni", "Ni", "Ni", "Ni", "Ni", "Ni", "Si", "Si", "C", "Si", "C", "Si", "C", "Si", "C", "Si", "Si", "C", "Si", "C", "Si", "C", "Si", "C", "Si", "C", "Si", "C", "Si", "C", "Si", "C", "Si", "C", "Si", "C", "Si", "C", "Si", "C", "Si", "C", "Si", "C", "Si", "C", "Si", "C", "Si", "C", "Si", "C", "Si", "C", "Si", "C", "Si", "C", "Si", "C", "Si", "C", "Si", "C", "Si", "C", "Si", "C", "Si", "C", "Si", "C", "Si", "C", "Si", "C", "Si", "C", "Si", "C", "Si", "C", "Si", "C", "C", "Si", "C", "Si", "Si", "Si", "C", "C", "Si", "C", "Si", "C", "C", "C", "Si", "Si", "C", "C", "Si", "C", "Si", "Si", "C", "Si", "Si", "Si", "Si", "Ni", "Ni", "Ni", "Ni", "Ni", "Ni", "Si", "Ni", "Si", "Ni", "Ni", "Ni", "Ni", "Ni", "Ni", "Ni", "Ni", "Ni", "Ni", "Ni", "Ni", "Ni", "Ni", "Ni", "Ni", "Ni", "Ni", "Ni", "Ni", "Ni", "Ni", "Ni", "Ni", "Ni", "Ni", "Ni", "Ni", "Ni", "Ni", "Ni", "Ni", "Ni", "Ni", "Ni", "Ni", "Ni", "Ni", "Ni", "Ni", "Ni", "Ni"], "cartesian_positions_angstrom": [[3.382, 5.824, -12.462], [-2.815, 5.807, -12.46], [5.454, 4.367, -12.406], [1.322, 7.255, -12.373], [-0.715, 4.35, -12.362], [1.321, 2.883, -12.326], [3.384, 3.639, -11.309], [-2.782, 3.659, -11.304], [-0.819, 6.495, -11.239], [1.34, 5.068, -11.174], [-0.69, 2.254, -11.079], [-4.898, 5.083, -11.026], [5.316, 4.452, -10.156], [3.398, 5.825, -10.08], [-2.891, 5.83, -10.075], [1.027, 7.224, -9.924], [-0.564, 4.512, -9.825], [-3.103, 3.685, -9.04], [3.271, 3.618, -8.963], [1.6, 5.354, -8.834], [1.597, 2.159, -8.609], [-0.363, 7.838, -8.592], [-1.356, 6.262, -8.53], [0.035, 3.236, -8.451], [-1.565, 2.278, -8.396], [1.534, 1.101, -6.992], [-0.032, 0.044, -6.983], [1.515, 5.365, -6.92], [-3.062, 4.372, -6.942], [0.001, 4.279, -6.87], [-1.552, 1.15, -6.873], [3.1, 4.364, -6.884], [-1.494, 5.415, -6.866], [1.528, 6.537, -5.445], [0.006, 3.235, -5.34], [-1.519, 6.536, -5.384], [-3.091, 3.272, -5.397], [-1.548, 2.196, -5.352], [3.088, 3.243, -5.38], [1.543, 2.159, -5.404], [0.002, 7.643, -5.427], [-3.079, 4.354, -3.848], [1.539, 5.442, -3.848], [0.0, 0.0, -3.848], [-1.539, 5.442, -3.848], [0.0, 4.354, -3.848], [-1.539, 1.088, -3.848], [3.079, 4.354, -3.848], [1.539, 1.088, -3.848], [-1.539, 6.531, -2.309], [-3.079, 3.265, -2.309], [1.539, 2.177, -2.309], [0.0, 7.619, -2.309], [1.539, 6.531, -2.309], [0.0, 3.265, -2.309], [-1.539, 2.177, -2.309], [3.079, 3.265, -2.309], [-6.157, 4.354, -0.77], [-1.539, 5.442, -0.77], [3.079, 4.354, -0.77], [1.539, 1.088, -0.77], [-3.079, 4.354, -0.77], [1.539, 5.442, -0.77], [0.0, 4.354, -0.77], [-1.539, 1.088, -0.77], [1.539, 2.177, 0.77], [0.0, 7.619, 0.77], [-1.539, 2.177, 0.77], [3.079, 3.265, 0.77], [-1.539, 6.531, 0.77], [-3.079, 3.265, 0.77], [1.539, 6.531, 0.77], [0.0, 3.265, 0.77], [3.079, 4.354, 2.309], [1.539, 1.088, 2.309], [0.0, 4.354, 2.309], [-1.539, 1.088, 2.309], [-6.157, 4.354, 2.309], [-1.539, 5.442, 2.309], [-3.079, 4.354, 2.309], [1.539, 5.442, 2.309], [-1.539, 2.177, 3.848], [3.079, 3.265, 3.848], [1.539, 6.531, 3.848], [0.0, 3.265, 3.848], [1.539, 2.177, 3.848], [0.0, 7.619, 3.848], [-1.539, 6.531, 3.848], [-3.079, 3.265, 3.848], [-0.001, 4.352, 5.397], [-1.539, 1.087, 5.39], [-3.078, 4.355, 5.383], [1.539, 5.44, 5.389], [3.08, 4.352, 5.391], [-4.618, 5.445, 5.393], [0.001, -0.0, 5.394], [-1.539, 5.443, 5.39], [-3.078, 3.264, 6.905], [1.54, 6.528, 6.933], [3.081, 3.265, 6.928], [-1.536, 2.176, 6.937], [1.534, 2.183, 6.942], [-1.536, 6.53, 6.94], [0.002, 7.618, 6.935], [-0.004, 3.268, 6.935], [-3.08, 4.37, 8.425], [1.535, 5.421, 8.468], [3.083, 4.356, 8.467], [1.535, 1.08, 8.483], [-1.532, 1.084, 8.484], [-1.535, 5.443, 8.482], [0.001, -0.0, 8.482], [-0.002, 4.342, 8.508], [-3.097, 3.218, 9.862], [3.067, 3.234, 9.956], [1.53, 6.49, 10.008], [0.014, 7.61, 10.013], [1.51, 2.185, 10.035], [-1.502, 2.204, 10.033], [0.019, 3.291, 10.033], [-1.543, 6.509, 10.059], [-3.26, 4.022, 11.487], [2.846, 4.082, 11.602], [-6.098, 4.262, 11.636], [0.418, 4.317, 11.736], [-1.72, 5.536, 12.059], [-1.611, 1.267, 12.074], [2.177, 6.12, 12.213], [1.737, 1.328, 12.285], [4.404, 3.384, 13.057], [0.151, 6.385, 13.11], [-2.098, 3.412, 13.168], [-0.002, 2.549, 13.2], [1.991, 3.516, 13.679], [-0.197, 0.43, 14.016], [-4.388, 3.402, 13.97], [-2.556, 5.863, 14.201], [-0.359, 4.564, 14.226], [3.659, 5.769, 14.239], [-0.475, 6.869, 15.244], [1.581, 5.474, 15.274], [-0.53, 2.446, 15.395], [-4.553, 5.493, 15.313], [3.658, 3.796, 15.399], [-2.528, 3.858, 15.462], [-2.532, 6.075, 16.583], [1.54, 7.608, 16.486], [1.542, 3.276, 16.439], [5.666, 4.659, 16.51], [-0.493, 4.675, 16.58], [3.595, 6.069, 16.599], [-4.617, 5.415, 17.706], [-0.497, 6.856, 17.725], [-0.502, 2.492, 17.783], [3.597, 3.925, 17.758], [-2.562, 3.925, 17.803], [1.541, 5.407, 17.714], [5.645, 4.668, 18.946], [-2.556, 6.122, 18.962], [3.594, 6.116, 18.989], [1.54, 3.225, 18.898], [1.535, 7.574, 18.91], [-0.509, 4.674, 18.971], [3.596, 3.954, 20.148], [-4.623, 5.397, 20.106], [1.542, 5.396, 20.118], [-0.515, 2.485, 20.189], [-0.514, 6.85, 20.155], [-2.562, 3.946, 20.179], [1.539, 3.218, 21.292], [5.64, 4.664, 21.393], [-0.509, 4.661, 21.381], [3.599, 6.137, 21.402], [-2.565, 6.124, 21.344], [1.536, 7.575, 21.297]]}, "structure_relaxed_in_r2scan": {"lattice_angstrom": [[6.157, 4.354, 0.0], [-6.157, 4.354, 0.0], [-1.818, -0.421, 35.059]], "species": ["Ni", "Ni", "Ni", "Ni", "Ni", "Ni", "Ni", "Ni", "Ni", "Ni", "Ni", "Ni", "Si", "Ni", "Ni", "Ni", "Ni", "Ni", "Ni", "Si", "Si", "C", "Si", "C", "Si", "C", "Si", "C", "Si", "Si", "C", "Si", "C", "Si", "C", "Si", "C", "Si", "C", "Si", "C", "Si", "C", "Si", "C", "Si", "C", "Si", "C", "Si", "C", "Si", "C", "Si", "C", "Si", "C", "Si", "C", "Si", "C", "Si", "C", "Si", "C", "Si", "C", "Si", "C", "Si", "C", "Si", "C", "Si", "C", "Si", "C", "Si", "C", "Si", "C", "Si", "C", "Si", "C", "Si", "C", "Si", "C", "Si", "C", "Si", "C", "Si", "C", "Si", "C", "C", "Si", "C", "Si", "Si", "Si", "C", "C", "Si", "C", "Si", "C", "C", "C", "Si", "Si", "C", "C", "Si", "C", "Si", "Si", "C", "Si", "Si", "Si", "Si", "Ni", "Ni", "Ni", "Ni", "Ni", "Ni", "Si", "Ni", "Si", "Ni", "Ni", "Ni", "Ni", "Ni", "Ni", "Ni", "Ni", "Ni", "Ni", "Ni", "Ni", "Ni", "Ni", "Ni", "Ni", "Ni", "Ni", "Ni", "Ni", "Ni", "Ni", "Ni", "Ni", "Ni", "Ni", "Ni", "Ni", "Ni", "Ni", "Ni", "Ni", "Ni", "Ni", "Ni", "Ni", "Ni", "Ni", "Ni", "Ni", "Ni", "Ni"], "cartesian_positions_angstrom": [[3.362, 5.826, -12.491], [-2.828, 5.811, -12.477], [5.442, 4.374, -12.443], [1.322, 7.249, -12.401], [-0.738, 4.357, -12.397], [1.3, 2.884, -12.368], [3.368, 3.634, -11.345], [-2.789, 3.66, -11.314], [-0.821, 6.508, -11.264], [1.32, 5.072, -11.218], [-0.711, 2.239, -11.128], [-4.902, 5.073, -11.044], [5.302, 4.431, -10.143], [3.375, 5.82, -10.096], [-2.891, 5.825, -10.083], [1.014, 7.199, -9.922], [-0.567, 4.497, -9.839], [-3.115, 3.67, -9.039], [3.254, 3.624, -8.963], [1.578, 5.314, -8.814], [1.611, 2.165, -8.567], [-0.351, 7.84, -8.581], [-1.339, 6.265, -8.532], [0.048, 3.231, -8.427], [-1.559, 2.283, -8.394], [1.546, 1.096, -6.978], [-0.022, 0.046, -6.973], [1.514, 5.367, -6.911], [-3.05, 4.365, -6.937], [0.005, 4.284, -6.854], [-1.549, 1.144, -6.884], [3.094, 4.361, -6.883], [-1.484, 5.419, -6.869], [1.528, 6.541, -5.431], [0.002, 3.232, -5.338], [-1.517, 6.537, -5.379], [-3.086, 3.269, -5.394], [-1.549, 2.191, -5.35], [3.091, 3.242, -5.38], [1.545, 2.162, -5.392], [0.002, 7.644, -5.423], [-3.079, 4.354, -3.848], [1.539, 5.442, -3.848], [0.0, 0.0, -3.848], [-1.539, 5.442, -3.848], [0.0, 4.354, -3.848], [-1.539, 1.088, -3.848], [3.079, 4.354, -3.848], [1.539, 1.088, -3.848], [-1.539, 6.531, -2.309], [-3.079, 3.265, -2.309], [1.539, 2.177, -2.309], [0.0, 7.619, -2.309], [1.539, 6.531, -2.309], [0.0, 3.265, -2.309], [-1.539, 2.177, -2.309], [3.079, 3.265, -2.309], [-6.157, 4.354, -0.77], [-1.539, 5.442, -0.77], [3.079, 4.354, -0.77], [1.539, 1.088, -0.77], [-3.079, 4.354, -0.77], [1.539, 5.442, -0.77], [0.0, 4.354, -0.77], [-1.539, 1.088, -0.77], [1.539, 2.177, 0.77], [0.0, 7.619, 0.77], [-1.539, 2.177, 0.77], [3.079, 3.265, 0.77], [-1.539, 6.531, 0.77], [-3.079, 3.265, 0.77], [1.539, 6.531, 0.77], [0.0, 3.265, 0.77], [3.079, 4.354, 2.309], [1.539, 1.088, 2.309], [0.0, 4.354, 2.309], [-1.539, 1.088, 2.309], [-6.157, 4.354, 2.309], [-1.539, 5.442, 2.309], [-3.079, 4.354, 2.309], [1.539, 5.442, 2.309], [-1.539, 2.177, 3.848], [3.079, 3.265, 3.848], [1.539, 6.531, 3.848], [0.0, 3.265, 3.848], [1.539, 2.177, 3.848], [0.0, 7.619, 3.848], [-1.539, 6.531, 3.848], [-3.079, 3.265, 3.848], [-0.003, 4.355, 5.39], [-1.539, 1.089, 5.389], [-3.079, 4.358, 5.376], [1.537, 5.442, 5.391], [3.078, 4.356, 5.384], [-4.618, 5.446, 5.391], [0.0, 0.003, 5.386], [-1.54, 5.446, 5.39], [-3.078, 3.269, 6.901], [1.539, 6.537, 6.927], [3.077, 3.269, 6.92], [-1.539, 2.182, 6.929], [1.531, 2.19, 6.93], [-1.539, 6.539, 6.93], [-0.0, 7.619, 6.924], [-0.006, 3.272, 6.93], [-3.08, 4.38, 8.409], [1.531, 5.431, 8.467], [3.078, 4.365, 8.449], [1.533, 1.082, 8.466], [-1.538, 1.09, 8.474], [-1.536, 5.451, 8.474], [-0.004, 0.006, 8.454], [-0.005, 4.353, 8.49], [-3.096, 3.242, 9.857], [3.058, 3.244, 9.944], [1.534, 6.51, 9.996], [0.009, 7.62, 9.995], [1.509, 2.189, 10.003], [-1.512, 2.21, 10.02], [0.018, 3.282, 10.005], [-1.548, 6.53, 10.036], [-3.289, 4.012, 11.494], [2.82, 4.085, 11.576], [-6.139, 4.312, 11.571], [0.352, 4.273, 11.767], [-1.721, 5.543, 12.034], [-1.644, 1.288, 12.066], [2.135, 6.122, 12.187], [1.711, 1.366, 12.206], [4.395, 3.376, 13.013], [0.136, 6.396, 13.114], [-2.08, 3.435, 13.152], [-0.008, 2.516, 13.221], [1.987, 3.509, 13.653], [-0.198, 0.382, 14.013], [-4.364, 3.346, 13.986], [-2.544, 5.89, 14.199], [-0.342, 4.558, 14.236], [3.665, 5.808, 14.249], [-0.46, 6.843, 15.289], [1.602, 5.438, 15.296], [-0.504, 2.432, 15.42], [-4.54, 5.45, 15.315], [3.673, 3.804, 15.386], [-2.512, 3.858, 15.467], [-2.527, 6.056, 16.592], [1.558, 7.587, 16.512], [1.562, 3.246, 16.47], [5.685, 4.637, 16.539], [-0.479, 4.652, 16.595], [3.609, 6.045, 16.622], [-4.609, 5.405, 17.733], [-0.49, 6.828, 17.769], [-0.493, 2.474, 17.808], [3.608, 3.891, 17.773], [-2.544, 3.899, 17.819], [1.549, 5.406, 17.741], [5.651, 4.658, 18.982], [-2.552, 6.096, 18.994], [3.602, 6.094, 19.023], [1.552, 3.221, 18.936], [1.546, 7.575, 18.953], [-0.501, 4.659, 19.009], [3.6, 3.937, 20.19], [-4.621, 5.389, 20.168], [1.548, 5.395, 20.168], [-0.504, 2.479, 20.221], [-0.514, 6.839, 20.205], [-2.555, 3.938, 20.219], [1.542, 3.217, 21.346], [5.643, 4.658, 21.442], [-0.505, 4.647, 21.434], [3.607, 6.132, 21.444], [-2.567, 6.117, 21.407], [1.544, 7.577, 21.362]]}}, {"contact_face": "(100)", "contact_strains_percent": [2.2, -3.6], "area_angstrom2": 53.6, "formula": "C55Ni72Si60", "electron_barrier_eV": 0.67, "hole_barrier_eV": 1.55, "interface_energy_J_per_m2": 1.93, "rough_electron_barriers_at_the_semiconductors_upper_and_lower_faces_from_the_field_in_its_middle_eV": [0.93, 0.41], "k_mesh": [6, 4, 1], "largest_force_eV_per_angstrom": 0.063, "relaxation_settled": true, "thickest_mixed_layer_angstrom": 3.3, "contact_atoms": 72, "contact_atoms_over_3.6_angstrom_from_the_semiconductors": 39, "structure_from_the_learned_potential": {"lattice_angstrom": [[3.079, 4.354, 0.0], [-9.236, 4.354, 0.0], [3.142, 0.77, 36.685]], "species": ["Ni", "Ni", "Ni", "Ni", "Ni", "Ni", "Ni", "Ni", "Ni", "Ni", "Ni", "Ni", "Ni", "Ni", "Ni", "Ni", "Ni", "Ni", "Si", "Si", "C", "C", "Si", "Ni", "Si", "Si", "C", "C", "Si", "C", "Si", "C", "Si", "C", "Si", "Si", "C", "Si", "C", "Si", "C", "C", "C", "C", "Si", "Si", "Si", "C", "Si", "Si", "C", "Si", "C", "Si", "C", "Si", "C", "Si", "C", "Si", "C", "Si", "C", "Si", "C", "Si", "C", "Si", "C", "Si", "C", "Si", "C", "Si", "C", "Si", "C", "Si", "C", "Si", "C", "Si", "C", "Si", "C", "Si", "C", "Si", "C", "Si", "C", "Si", "C", "Si", "C", "Si", "C", "Si", "C", "Si", "C", "Si", "C", "Si", "C", "Si", "C", "Si", "C", "Si", "C", "Si", "C", "Si", "Si", "C", "Si", "Si", "C", "C", "C", "C", "C", "C", "C", "Si", "Si", "Si", "Si", "Ni", "Si", "Si", "C", "Si", "Ni", "Ni", "Ni", "Ni", "Ni", "Ni", "Ni", "Ni", "Ni", "Ni", "Ni", "Ni", "Ni", "Ni", "Si", "Ni", "Ni", "Ni", "Ni", "Ni", "Ni", "Ni", "Ni", "Ni", "Ni", "Ni", "Ni", "Ni", "Ni", "Ni", "Ni", "Ni", "Ni", "Ni", "Ni", "Ni", "Ni", "Ni", "Ni", "Ni", "Ni", "Ni", "Ni", "Ni", "Ni", "Ni", "Ni", "Ni", "Ni", "Ni", "Ni", "Ni", "Ni"], "cartesian_positions_angstrom": [[-0.206, 2.539, -15.13], [2.479, 4.363, -15.096], [0.032, 4.94, -15.094], [-2.608, 3.083, -15.061], [-7.058, 6.365, -15.03], [-5.012, 3.525, -14.951], [-7.428, 3.916, -14.957], [-2.281, 5.471, -14.926], [-4.664, 5.908, -14.902], [-1.554, 1.506, -13.575], [-8.496, 5.389, -13.42], [1.003, 3.584, -13.311], [-3.821, 2.074, -13.246], [-6.092, 4.974, -13.176], [-1.279, 4.003, -13.188], [-3.211, 6.928, -13.098], [-3.646, 4.504, -13.091], [-5.95, 7.37, -13.078], [-4.705, 6.064, -11.739], [-7.653, 6.497, -11.686], [-0.029, 3.322, -11.62], [-3.187, 3.284, -11.591], [-1.579, 2.23, -11.555], [-7.616, 4.05, -11.532], [-4.894, 2.381, -11.357], [-0.02, 4.388, -10.088], [-7.633, 5.48, -10.046], [-1.541, 1.09, -10.051], [-3.104, 4.329, -10.023], [-1.596, 5.441, -9.995], [0.02, 0.038, -10.006], [-4.614, 5.426, -9.976], [-6.08, 4.294, -9.93], [-0.0, 3.277, -8.52], [1.545, 2.193, -8.491], [-1.535, 2.178, -8.485], [-6.155, 7.635, -8.489], [-4.62, 6.538, -8.471], [-3.085, 3.245, -8.478], [-1.544, 6.508, -8.439], [-6.157, 3.245, -8.403], [-7.695, 5.456, -6.947], [-1.538, 1.09, -6.944], [-4.62, 5.444, -6.932], [0.003, 4.347, -6.945], [-3.083, 4.343, -6.93], [0.002, 0.012, -6.932], [-1.54, 5.423, -6.916], [-6.158, 4.362, -6.901], [-4.617, 6.531, -5.386], [-6.158, 3.264, -5.378], [-1.54, 6.525, -5.383], [-3.082, 3.261, -5.39], [-7.696, 6.535, -5.39], [-6.155, 7.624, -5.397], [-1.54, 2.176, -5.392], [0.001, 3.265, -5.398], [-6.157, 4.354, -3.848], [-4.618, 5.442, -3.848], [-3.079, 4.354, -3.848], [-1.539, 5.442, -3.848], [-9.236, 4.354, -3.848], [-7.696, 5.442, -3.848], [0.0, 4.354, -3.848], [-1.539, 1.088, -3.848], [-4.618, 6.531, -2.309], [-6.157, 3.265, -2.309], [-4.618, 2.177, -2.309], [-3.079, 3.265, -2.309], [-7.696, 6.531, -2.309], [-6.157, 7.619, -2.309], [-1.539, 2.177, -2.309], [0.0, 3.265, -2.309], [-6.157, 4.354, -0.77], [-4.618, 5.442, -0.77], [-3.079, 4.354, -0.77], [-1.539, 5.442, -0.77], [-6.157, 8.708, -0.77], [-7.696, 5.442, -0.77], [0.0, 4.354, -0.77], [-1.539, 1.088, -0.77], [-4.618, 6.531, 0.77], [-6.157, 3.265, 0.77], [-4.618, 2.177, 0.77], [-3.079, 3.265, 0.77], [-7.696, 6.531, 0.77], [-6.157, 7.619, 0.77], [-1.539, 2.177, 0.77], [0.0, 3.265, 0.77], [-6.157, 4.354, 2.309], [-4.618, 5.442, 2.309], [-3.079, 4.354, 2.309], [-1.539, 5.442, 2.309], [-9.236, 4.354, 2.309], [-7.696, 5.442, 2.309], [0.0, 4.354, 2.309], [-1.539, 1.088, 2.309], [-4.618, 6.531, 3.848], [-6.157, 3.265, 3.848], [-4.618, 2.177, 3.848], [-3.079, 3.265, 3.848], [-7.696, 6.531, 3.848], [-6.157, 7.619, 3.848], [-1.539, 2.177, 3.848], [0.0, 3.265, 3.848], [-6.167, 4.34, 5.405], [-4.629, 5.431, 5.379], [-3.076, 4.36, 5.384], [-1.536, 5.449, 5.384], [-9.238, 4.35, 5.411], [-7.697, 5.437, 5.375], [0.009, 4.365, 5.393], [-1.532, 1.095, 5.383], [1.542, 2.176, 6.903], [-4.608, 2.194, 6.918], [-3.07, 3.276, 6.915], [-4.643, 6.498, 6.931], [-1.525, 2.194, 6.934], [0.02, 3.28, 6.936], [-6.181, 3.22, 6.952], [-6.158, 7.607, 6.972], [-7.692, 5.407, 8.393], [-4.655, 5.341, 8.414], [-1.524, 5.479, 8.444], [-1.52, 1.119, 8.452], [-3.042, 4.346, 8.466], [0.029, 4.404, 8.506], [-6.203, 4.246, 8.557], [-0.027, 0.012, 8.561], [-1.115, 2.609, 9.63], [1.468, 2.178, 9.865], [-4.847, 6.213, 10.038], [-2.974, 3.329, 10.07], [-1.415, 6.411, 10.086], [-6.321, 3.129, 10.72], [-6.183, 7.793, 10.774], [0.502, 3.852, 11.013], [-4.225, 4.42, 11.233], [-1.848, 4.431, 11.26], [-2.519, 1.878, 11.299], [0.05, 1.377, 11.301], [-6.59, 5.322, 11.319], [-5.037, 6.258, 12.762], [-8.084, 4.278, 12.872], [1.583, 2.398, 12.869], [1.801, 4.741, 12.919], [-0.864, 2.828, 12.957], [-5.692, 3.67, 12.974], [-2.85, 5.666, 13.003], [-0.551, 5.21, 13.06], [-3.246, 3.281, 13.082], [-1.884, 4.244, 14.765], [-2.205, 1.828, 14.731], [0.522, 3.754, 14.708], [-4.276, 4.768, 14.668], [-4.65, 2.311, 14.731], [-6.646, 5.256, 14.592], [-3.956, 7.18, 14.697], [0.186, 1.351, 14.636], [-6.315, 7.645, 14.629], [-3.258, 3.293, 16.46], [-0.509, 5.227, 16.456], [-0.841, 2.795, 16.456], [-5.652, 3.785, 16.432], [-2.921, 5.711, 16.464], [-8.035, 4.27, 16.405], [-5.312, 6.192, 16.413], [1.895, 4.735, 16.427], [1.551, 2.315, 16.404], [-4.618, 2.323, 18.198], [-1.882, 4.267, 18.2], [-2.227, 1.854, 18.184], [-3.934, 7.148, 18.17], [-4.276, 4.734, 18.192], [-6.331, 7.634, 18.157], [-6.664, 5.22, 18.164], [0.51, 3.779, 18.175], [0.177, 1.361, 18.165], [-2.898, 5.693, 19.966], [-3.25, 3.296, 19.977], [-0.514, 5.264, 19.955], [-5.29, 6.163, 19.912], [-5.629, 3.738, 19.926], [1.531, 2.319, 19.905], [-8.037, 4.242, 19.861], [-0.872, 2.842, 19.932], [1.865, 4.764, 19.872]]}, "structure_relaxed_in_r2scan": {"lattice_angstrom": [[3.079, 4.354, 0.0], [-9.236, 4.354, 0.0], [3.142, 0.757, 36.778]], "species": ["Ni", "Ni", "Ni", "Ni", "Ni", "Ni", "Ni", "Ni", "Ni", "Ni", "Ni", "Ni", "Ni", "Ni", "Ni", "Ni", "Ni", "Ni", "Si", "Si", "C", "C", "Si", "Ni", "Si", "Si", "C", "C", "Si", "C", "Si", "C", "Si", "C", "Si", "Si", "C", "Si", "C", "Si", "C", "C", "C", "C", "Si", "Si", "Si", "C", "Si", "Si", "C", "Si", "C", "Si", "C", "Si", "C", "Si", "C", "Si", "C", "Si", "C", "Si", "C", "Si", "C", "Si", "C", "Si", "C", "Si", "C", "Si", "C", "Si", "C", "Si", "C", "Si", "C", "Si", "C", "Si", "C", "Si", "C", "Si", "C", "Si", "C", "Si", "C", "Si", "C", "Si", "C", "Si", "C", "Si", "C", "Si", "C", "Si", "C", "Si", "C", "Si", "C", "Si", "C", "Si", "C", "Si", "Si", "C", "Si", "Si", "C", "C", "C", "C", "C", "C", "C", "Si", "Si", "Si", "Si", "Ni", "Si", "Si", "C", "Si", "Ni", "Ni", "Ni", "Ni", "Ni", "Ni", "Ni", "Ni", "Ni", "Ni", "Ni", "Ni", "Ni", "Ni", "Si", "Ni", "Ni", "Ni", "Ni", "Ni", "Ni", "Ni", "Ni", "Ni", "Ni", "Ni", "Ni", "Ni", "Ni", "Ni", "Ni", "Ni", "Ni", "Ni", "Ni", "Ni", "Ni", "Ni", "Ni", "Ni", "Ni", "Ni", "Ni", "Ni", "Ni", "Ni", "Ni", "Ni", "Ni", "Ni", "Ni", "Ni", "Ni"], "cartesian_positions_angstrom": [[-0.212, 2.55, -15.145], [2.484, 4.39, -15.117], [0.044, 4.952, -15.12], [-2.61, 3.081, -15.082], [-7.058, 6.398, -15.056], [-5.01, 3.535, -14.977], [-7.425, 3.942, -14.989], [-2.269, 5.474, -14.954], [-4.654, 5.925, -14.942], [-1.563, 1.511, -13.578], [-8.498, 5.419, -13.445], [1.007, 3.598, -13.318], [-3.819, 2.066, -13.259], [-6.102, 5.007, -13.218], [-1.292, 3.996, -13.201], [-3.198, 6.954, -13.089], [-3.661, 4.527, -13.11], [-5.945, 7.401, -13.085], [-4.706, 6.084, -11.732], [-7.676, 6.512, -11.669], [-0.025, 3.308, -11.579], [-3.173, 3.274, -11.58], [-1.57, 2.222, -11.541], [-7.641, 4.084, -11.527], [-4.872, 2.395, -11.335], [-0.021, 4.388, -10.073], [-7.628, 5.464, -10.043], [-1.547, 1.087, -10.037], [-3.101, 4.326, -10.023], [-1.595, 5.439, -9.988], [0.002, 0.031, -9.994], [-4.609, 5.429, -9.979], [-6.063, 4.277, -9.943], [0.001, 3.272, -8.509], [1.544, 2.184, -8.487], [-1.536, 2.179, -8.48], [-6.156, 7.626, -8.481], [-4.621, 6.536, -8.468], [-3.089, 3.243, -8.473], [-1.548, 6.503, -8.434], [-6.158, 3.242, -8.404], [-7.696, 5.449, -6.942], [-1.539, 1.088, -6.939], [-4.621, 5.442, -6.93], [0.004, 4.344, -6.941], [-3.083, 4.342, -6.931], [-0.001, 0.009, -6.931], [-1.539, 5.421, -6.911], [-6.158, 4.358, -6.906], [-4.616, 6.53, -5.386], [-6.157, 3.264, -5.379], [-1.54, 6.524, -5.381], [-3.081, 3.26, -5.39], [-7.697, 6.533, -5.39], [-6.156, 7.622, -5.395], [-1.54, 2.175, -5.391], [0.002, 3.263, -5.395], [-6.157, 4.354, -3.848], [-4.618, 5.442, -3.848], [-3.079, 4.354, -3.848], [-1.539, 5.442, -3.848], [-9.236, 4.354, -3.848], [-7.696, 5.442, -3.848], [0.0, 4.354, -3.848], [-1.539, 1.088, -3.848], [-4.618, 6.531, -2.309], [-6.157, 3.265, -2.309], [-4.618, 2.177, -2.309], [-3.079, 3.265, -2.309], [-7.696, 6.531, -2.309], [-6.157, 7.619, -2.309], [-1.539, 2.177, -2.309], [0.0, 3.265, -2.309], [-6.157, 4.354, -0.77], [-4.618, 5.442, -0.77], [-3.079, 4.354, -0.77], [-1.539, 5.442, -0.77], [-6.157, 8.708, -0.77], [-7.696, 5.442, -0.77], [0.0, 4.354, -0.77], [-1.539, 1.088, -0.77], [-4.618, 6.531, 0.77], [-6.157, 3.265, 0.77], [-4.618, 2.177, 0.77], [-3.079, 3.265, 0.77], [-7.696, 6.531, 0.77], [-6.157, 7.619, 0.77], [-1.539, 2.177, 0.77], [0.0, 3.265, 0.77], [-6.157, 4.354, 2.309], [-4.618, 5.442, 2.309], [-3.079, 4.354, 2.309], [-1.539, 5.442, 2.309], [-9.236, 4.354, 2.309], [-7.696, 5.442, 2.309], [0.0, 4.354, 2.309], [-1.539, 1.088, 2.309], [-4.618, 6.531, 3.848], [-6.157, 3.265, 3.848], [-4.618, 2.177, 3.848], [-3.079, 3.265, 3.848], [-7.696, 6.531, 3.848], [-6.157, 7.619, 3.848], [-1.539, 2.177, 3.848], [0.0, 3.265, 3.848], [-6.166, 4.342, 5.397], [-4.627, 5.427, 5.374], [-3.076, 4.359, 5.381], [-1.535, 5.444, 5.377], [-9.235, 4.352, 5.405], [-7.696, 5.436, 5.369], [0.009, 4.366, 5.39], [-1.531, 1.094, 5.384], [1.546, 2.175, 6.887], [-4.611, 2.19, 6.904], [-3.069, 3.272, 6.912], [-4.642, 6.496, 6.914], [-1.525, 2.193, 6.928], [0.022, 3.28, 6.933], [-6.181, 3.219, 6.934], [-6.155, 7.606, 6.958], [-7.688, 5.407, 8.378], [-4.659, 5.342, 8.403], [-1.53, 5.473, 8.429], [-1.515, 1.106, 8.442], [-3.053, 4.346, 8.457], [0.024, 4.404, 8.51], [-6.2, 4.248, 8.526], [-0.018, 0.009, 8.549], [-1.086, 2.618, 9.64], [1.469, 2.183, 9.844], [-4.822, 6.227, 10.017], [-3.017, 3.346, 10.062], [-1.419, 6.416, 10.059], [-6.308, 3.168, 10.681], [-6.167, 7.793, 10.748], [0.492, 3.852, 11.021], [-4.24, 4.477, 11.281], [-1.87, 4.428, 11.257], [-2.494, 1.864, 11.28], [0.073, 1.377, 11.325], [-6.599, 5.348, 11.336], [-5.08, 6.259, 12.829], [-8.092, 4.278, 12.893], [1.578, 2.399, 12.907], [1.794, 4.748, 12.931], [-0.872, 2.832, 12.959], [-5.694, 3.686, 12.981], [-2.865, 5.693, 12.956], [-0.558, 5.214, 13.039], [-3.249, 3.275, 13.073], [-1.886, 4.251, 14.767], [-2.218, 1.837, 14.737], [0.511, 3.767, 14.718], [-4.273, 4.768, 14.692], [-4.643, 2.317, 14.739], [-6.644, 5.262, 14.628], [-3.956, 7.188, 14.718], [0.175, 1.364, 14.652], [-6.326, 7.657, 14.666], [-3.258, 3.294, 16.484], [-0.511, 5.226, 16.476], [-0.847, 2.799, 16.477], [-5.65, 3.79, 16.46], [-2.91, 5.716, 16.487], [-8.037, 4.282, 16.423], [-5.306, 6.201, 16.445], [1.888, 4.745, 16.445], [1.544, 2.327, 16.427], [-4.619, 2.326, 18.247], [-1.882, 4.262, 18.241], [-2.23, 1.852, 18.227], [-3.926, 7.159, 18.206], [-4.271, 4.747, 18.233], [-6.328, 7.643, 18.195], [-6.666, 5.232, 18.195], [0.509, 3.782, 18.214], [0.175, 1.362, 18.197], [-2.892, 5.697, 20.034], [-3.254, 3.3, 20.029], [-0.503, 5.255, 20.013], [-5.288, 6.178, 19.964], [-5.634, 3.759, 19.977], [1.532, 2.319, 19.957], [-8.035, 4.252, 19.918], [-0.87, 2.834, 19.989], [1.871, 4.756, 19.931]]}}], "notes_on_the_results": {"notes": ["in 1 of its 2 cells the two crystals have mixed, so the interface isn't abrupt: the barrier there is that of the mixed layer found, and not of the contact's own crystal and face, and the interface energy includes the heat of that reaction, as far as this thin cell and short search let it go", "the search could add or remove atoms at the chemical potentials given, as if from a reservoir, and the interface energy includes what that gained; had the two crystals been their only source, with pure elements left over, the same cells would give 2.01 J/m², or less if those elements reacted in turn"]}, "run_times": ["structure search with the learned potential PET-MAD, 7 runs (167 to 221 atoms): 573 to 1,647 s each on 16 vCPUs (AMD EPYC, Intel Xeon).", "r²SCAN relaxation in our DFT code, 2 runs (175 to 187 atoms): 320 to 647 s each on 16 vCPUs (AMD EPYC).", "r²SCAN single point in our DFT code (175 atoms): 4,459 s on 16 vCPUs (AMD EPYC).", "r²SCAN single point in our DFT code (187 atoms): 518 s on 60 vCPUs (AMD EPYC)."]}